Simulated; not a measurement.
{"formula": "Al2SiO5", "space_group": "Pnnm", "property": "point defect", "of": {"defect": "O vacancy", "site": ["O", "4g", 0.0773, 0.1371, 0]}, "method": {"name": "HSE06 supercell at one k-point, with the atoms held where r²SCAN left them after a search in PBEsol, and corrected for its size", "program": "VASP 6.6.1, with our DFT code for the band gap and the permittivities, and pydefect 0.10.1 for the correction", "known_error": "Seven anion vacancies' levels were 0.5 eV from measured ones on average."}, "notes": ["The remaining notes are on the crystal's structure and ground state.", "The gap in r²SCAN is typically 20 to 30% too narrow, by our tests."], "caution": "Some of these results are doubtful; see the notes after them.", "structure": {"cell": {"a": 7.791, "b": 7.897, "c": 5.558}, "sites": [["Al", "4e", 0, 0, 0.2418], ["Al", "4g", 0.1297, 0.3612, 0], ["Si", "4g", 0.2462, 0.7484, 0], ["O", "4g", 0.0773, 0.1371, 0], ["O", "4g", 0.1029, 0.5999, 0], ["O", "4g", 0.4247, 0.6376, 0], ["O", "8h", 0.2298, 0.8666, 0.2396]], "relaxed_in": "r²SCAN", "starting_structure": "a measured one from the Crystallography Open Database"}, "values": {"host_band_gap_eV": 6.83, "stable_charges": [2, 0], "further_charges_may_be_stable": true, "transition_levels": [{"charges": "+2/0", "above_valence_band_eV": 3.39, "below_conduction_band_eV": 3.43}]}, "ground_state": {"method": "r²SCAN", "program": "our DFT code", "energy_above_hull_meV_per_atom": 0, "magnetic_order": "none"}, "notes_on_the_results": {"notes": ["Charges from +2 to 0 were calculated, in a supercell of 64 atoms whose images lie 9.6 Å apart. There, at one mean-value k-point, away from Γ, VASP relaxed ten defect structures with PBEsol, and then, with r²SCAN, the best at each charge that the defect held. A relaxation stops, often at its first step in the second functional, once it is predicted to gain under 4 meV more in the first or 8 meV in the second, and that gain is counted. One that runs out of steps may have up to 50 meV left. The size correction (after Kumagai and Oba) uses a static permittivity of 5.4 to 8.6 by axis. Of three sites it is on the one that is lowest at a charge of +2, by 0.94 and 1.11 eV in PBEsol. Its other charges were started only there, and on another site its levels may differ. Of the four sites that O has, only three were calculated.", "VASP then ran HSE06 on three of the defect's structures and on the perfect cell, with the atoms held. Those are the states that were stable in r²SCAN or might become so, and the hybrid hasn't tested any other charge. The valence-band top is the perfect cell's highest level, moved by r²SCAN's step from its k-point to the true top, and the gap of 6.8 eV is HSE06's by our DFT code.", "As the Fermi level rises through the gap, the defect's charge goes from +2 to 0. (+2/0) lies 3.39 eV above the valence-band top and 3.43 eV below the conduction-band bottom. It takes more than one electron at once (negative U), and there the charge +1 lies 0.19 eV higher. No negative state was found to be stable in the gap.", "Counting from the valence-band top, the study from r²SCAN's energies, in the same gap, has (+2/0) at 3.39 eV.", "At a charge of +2, one O atom nearby moves 1.6 Å, to lie between two empty sites, and then has 1 Si at 1.75 Å and 1 Al at 1.78 Å. At a charge of 0, one O atom nearby moves 2.5 Å, into the empty site (so that the vacancy is then on that atom's site), and then has 3 Al at 1.79 to 1.84 Å.", "No run was made at a negative charge, since the search stops where PBEsol shows no level of the defect's own for more electrons, so such a state isn't ruled out.", "At a charge of 0 the vacancy has moved from the site that is named to a neighbouring one, which may be of another kind. Only the nearest neighbours are listed, so longer bonds may be left out.", "HSE06 often makes so wide a gap too narrow, by a few tenths of an eV or, in the widest, by over 2 eV, so levels may lie further from one edge or both than is given, and one just inside the true gap may be missed.", "Another form of this crystal is 2 meV per atom lower, so this one may be unstable to a distortion that this supercell can't hold."]}, "run_times": {"this_property": ["Our DFT code, r²SCAN single point (32 atoms, 24 k-points): 11 s on 4 vCPUs (AMD EPYC).", "Our DFT code, HSE06 single point (32 atoms, 16 k-points): 43 s on 16 vCPUs (AMD EPYC).", "Our DFT code, r²SCAN single point with band energies (32 atoms, 54 k-points, bands at 4 k-points): 16 s on 4 vCPUs (AMD EPYC).", "Our DFT code, r²SCAN DFPT Γ-point phonons, permittivity and Born charges with their ground state (32 atoms, 24 k-points, further k-points of its own for the field's response): 50 s on 16 vCPUs (AMD EPYC).", "pydefect, finite-size charge corrections, 11 runs: 2 to 3 s each on 4 vCPUs, summing to 27 s.", "Its runs, timed or not, include those on the perfect crystal, and the semilocal search for the defect's structures."]}}